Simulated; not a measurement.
{"formula": "Mn13Al4Sb2Si2O28", "space_group": "C2/m", "property": "Bader charges", "method": {"name": "r²SCAN+U (U = 1.7 eV on Mn), with Bader's analysis of the density", "program": "our DFT code", "known_error": "In our tests on over 100 crystals, our DFT code's and VASP's mean charges of an element differed by 0.01 e in the median, and by about 0.3 e at most, in perchlorates, where our DFT code's match a calculation with all the electrons."}, "notes": ["Sites are numbered by element in the order of the structure's list, and are given only where an element's atoms differ by 0.05 e or more.", "A Bader charge is not an oxidation state: in a salt it's usually smaller, and in an alloy it also counts how the atoms share the space.", "Our own script averages the atoms' charges, and gives any maximum of the density on a bond between two like atoms of a non-metal or metalloid to those atoms.", "The values leave out spin–orbit coupling.", "The remaining notes are on the crystal's structure and ground state.", "In our tests on oxides of divalent Mn or Ni, the gap in r²SCAN with a U was mostly too narrow, by up to 1.8 eV.", "r²SCAN+U can choose the wrong magnetic order, or give one to a crystal that really has none."], "caution": "The crystal's structure or ground state is in some doubt; see the notes after the results.", "values": {"mean_charges_e": {"Mn": 1.53, "Al": 2.56, "Sb": 3.03, "Si": 3.31, "O": -1.53}, "charges_of_unlike_sites_e": {"O1": -1.59, "O2": -1.61, "O3": -1.67, "O4": -1.6, "O5": -1.56, "O6": -1.5, "O7": -1.38, "O8": -1.38}, "mean_basin_volumes_Å3": {"Mn": 10.7, "Al": 3.5, "Sb": 9.0, "Si": 2.8, "O": 14.1}}, "structure": {"cell": {"a": 5.576, "b": 22.897, "c": 9.106, "beta": 100.77}, "sites": [["Mn", "2a", 0, 0, 0], ["Mn", "4g", 0, 0.2873, 0], ["Mn", "4g", 0, 0.4273, 0], ["Mn", "8j", 0.2166, 0.1455, 0.6435], ["Mn", "8j", 0.2229, 0.4297, 0.6515], ["Al", "8j", 0.2366, 0.2849, 0.6814], ["Sb", "4g", 0, 0.1411, 0], ["Si", "4i", 0.2361, 0, 0.6894], ["O", "4i", 0.0589, 0, 0.3522], ["O", "4i", 0.3129, 0, 0.8717], ["O", "8j", 0.0826, 0.2748, 0.3533], ["O", "8j", 0.1537, 0.4413, 0.3791], ["O", "8j", 0.1692, 0.1516, 0.3997], ["O", "8j", 0.1883, 0.2072, 0.1184], ["O", "8j", 0.1936, 0.0778, 0.1151], ["O", "8j", 0.2381, 0.3547, 0.1206]], "relaxed_in": "r²SCAN+U (U = 1.7 eV on Mn)", "starting_structure": "a calculated one from the Materials Project"}, "ground_state": {"method": "r²SCAN+U", "program": "our DFT code", "energy_above_hull_meV_per_atom": 0, "magnetic_order": "ferrimagnetic", "kind_of_order_is_decided_in_this_method": false}, "notes_on_the_results": {"notes": ["The remaining notes are on the crystal's structure and ground state.", "The magnetic order is undecided, since most of the net moment is that of Mn spins, alone or in chains or layers, on which the other spins' couplings largely cancel, and no order was obtained that differs only in that these alternate."]}, "run_times": {"this_property": ["Our DFT code, r²SCAN+U single point with Bader charges (49 atoms, 80 k-points, spin-polarised): 7.8 min on 16 vCPUs (AMD EPYC)."]}}